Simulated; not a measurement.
{"formula": "K2TiSi3O9·H2O", "space_group": "P2_12_12_1", "property": "effective masses", "method": {"name": "r²SCAN without spin–orbit coupling or phonons, as the bare bands' conductivity masses, averaged over each edge's carriers at 300 K", "program": "The DFT code and BoltzTraP2 26.3.1"}, "notes": ["A carrier's mass is the harmonic mean over directions.", "The distance to the next band is the least at one k-point, among the states within 0.1 eV of the edge.", "A density-of-states mass gives the effective density of states at 300 K, and can lie under the conductivity mass where a band isn't parabolic.", "Values are capped at 50 mₑ. A heavier mass is only rough, and the interpolation's noise can make it far too light.", "Coordinates of k are in the reciprocal axes of the conventional cell.", "The remaining notes are on the crystal's structure and ground state.", "In a wide-gap oxide of Ti, V, Nb, Ta, Mo or W, the gap in r²SCAN is typically 0 to 15% below the measured edge of absorption, by our tests."], "caution": "Some of these results are doubtful; see the notes after them.", "values": {"electron_mass_mₑ": 15, "electron_masses_by_direction_mₑ": {"along c": 6.0, "along b": 41, "along a": "over 50"}, "electron_density_of_states_mass_mₑ": 15, "effective_density_of_conduction_states_at_300_K_per_cm3": 1.5e+21, "conduction_bottom_at": "Γ", "distance_to_the_next_conduction_band_eV": 0.0, "hole_mass_mₑ": 16, "hole_masses_by_direction_mₑ": {"along a": 7.8, "along b": 35, "along c": 37}, "hole_density_of_states_mass_mₑ": 12, "effective_density_of_valence_states_at_300_K_per_cm3": 1.1e+21, "valence_top_at": "near k = (0.42, 0, 0)", "distance_to_the_next_valence_band_eV": 0.0}, "structure": {"cell": {"a": 7.14, "b": 9.902, "c": 12.958}, "sites": [["K", "4a", 0.1397, 0.2103, 0.3669], ["K", "4a", 0.2032, 0.066, 0.0784], ["Ti", "4a", 0.2393, 0.5452, 0.2897], ["H", "4a", 0.0314, 0.1527, 0.6195], ["H", "4a", 0.1677, 0.2711, 0.5966], ["Si", "4a", 0.0035, 0.1812, 0.827], ["Si", "4a", 0.0848, 0.859, 0.3329], ["Si", "4a", 0.2298, 0.4632, 0.0468], ["O", "4a", 0.0072, 0.4419, 0.261], ["O", "4a", 0.0157, 0.4036, 0.058], ["O", "4a", 0.0494, 0.3388, 0.8108], ["O", "4a", 0.0727, 0.699, 0.3128], ["O", "4a", 0.1053, 0.6175, 0.7703], ["O", "4a", 0.1256, 0.183, 0.5695], ["O", "4a", 0.1292, 0.6649, 0.5708], ["O", "4a", 0.1963, 0.096, 0.8508], ["O", "4a", 0.2255, 0.4841, 0.4328], ["O", "4a", 0.245, 0.4245, 0.6368]], "relaxed_in": "r²SCAN", "starting_structure": "a measured one from the Crystallography Open Database"}, "ground_state": {"method": "r²SCAN", "program": "dft", "energy_above_hull_meV_per_atom": 0, "magnetic_order": "none"}, "notes_on_the_results": {"notes": ["Electrons, whose edge lies at Γ: 6.05 mₑ along c, 41.1 along b and 58 along a, with a harmonic mean of 14.5. Their density-of-states mass, with all bands and valleys, is 15.3 mₑ. At the edge's own wavevector, the next band lies 0.02 eV higher. Among the states within 0.1 eV of the edge, that vertical distance falls to zero."], "on_the_method": {"known_error": "We have no test on bands as narrow as its electrons' and holes', whose masses depend strongly on the functional, and whose real carriers often hop as small polarons."}}, "run_times": {"this_property": ["r²SCAN single point with band energies, 6 runs (72 atoms, 12 k-points): from 17 s (bands at 1 k-point) to 4.9 min (bands at 320 k-points) on 16 vCPUs (AMD EPYC), summing to 14 min.", "BoltzTraP2, band interpolation and Boltzmann transport (72 atoms, 28 bands, 132 irreducible k-points): 6 s on 4 vCPUs (AMD EPYC).", "Together these used 3.7 vCPU-hours."]}}